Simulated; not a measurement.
{"formula": "ScHf4N5", "space_group": "I4/m", "property": "dilute substitutional solute", "of": {"solute": "Pd"}, "method": {"name": "r²SCAN supercell, relaxed in a fixed cell and corrected for its strain", "program": "dft", "known_error": "In pure non-magnetic metals, plain r²SCAN missed 22 measured heats of solution by 0.13 eV on average and up to 0.5, 32 changes of volume by 0.6 Å³ and up to 3.8, with transition metals' the worst, and 18 bindings with a vacancy by 0.07 eV and up to 0.2, and all three heats at saturation were 0.3 to 0.7 eV too high; no compound was checked."}, "notes": ["One atom of Pd took the place of one of Hf or Sc or N in a supercell of 80 atoms that repeats every 10.1 Å, and the atoms were relaxed in the fixed cell. Each of four unlike sites was calculated.", "An element's sites are numbered in the order in which the structure lists them.", "The values leave out spin–orbit coupling."], "caution": "Some of these results are doubtful; see the notes after them.", "values": {"replaces": "Hf", "heat_of_solution_from_its_element_eV": 1.79, "chemical_potential_of_the_replaced_atom_for_that_heat_from_its_element_eV": -2.08, "heat_of_solution_at_saturation_eV": 2.27, "change_of_volume_Å3_per_solute_atom": 3.9}, "structure": {"cell": {"a": 7.139, "c": 4.519}, "sites": [["Sc", "2a", 0, 0, 0], ["Hf", "8h", 0.201, 0.3974, 0], ["N", "2b", 0, 0, 0.5], ["N", "8h", 0.0987, 0.6992, 0]], "relaxed_in": "r²SCAN", "starting_structure": "a calculated one from the Alexandria database"}, "ground_state": {"method": "r²SCAN", "program": "dft", "energy_above_hull_meV_per_atom": 10, "magnetic_order": "none"}, "notes_on_the_results": {"notes": ["Its heat of solution on Hf is 1.79 eV, counted from fcc Pd (space group Fm-3m, ferromagnetic in r²SCAN, unlike the real metal; the moments lower that metal by about 10 meV per Pd atom). That is for the growth of the host that favours the solute most, with a chemical potential, counted from the element at 0 K, of −2.08 eV for Hf, in equilibrium with solid HfN from OQMD and solid Hf₁₁N₁₂ from OQMD. The heat would be 1.86 eV on Sc, 3.27 eV on N1 and 3.32 eV on N2, in the growth that favours each. So those differences needn't be site preferences. The Pd prefers the site of Hf to that of Sc by 0.07 eV where the host is grown poorest in Hf or Sc, and the site of N1 to that of Hf by 0.23 eV where it is poorest in N. At saturation the heat on Hf is 2.27 eV, with chemical potentials, counted from the elements at 0 K, of −0.48 eV for Pd and −2.08 eV for Hf, in equilibrium with solid HfN from OQMD, solid Hf₁₁N₁₂ from OQMD and solid HfPd₃ from the Materials Project. That heat depends on how stable solid HfN and solid Hf₁₁N₁₂ really are, for which only a predicted structure was used. The higher the heat at saturation, the less dissolves.", "With the Pd on Hf, relaxing moves the nearest atoms: 6 N by 0.12 to 0.23 Å outwards. The Pd ends 0.55 Å off the site, and as nearest neighbours has 4 N at 2.12 to 2.49 Å. By the cell's stress and the host's bulk modulus, each atom of Pd would swell the crystal by 3.9 Å³, or 34% of a mean atom's volume. The Pd has next to no moment.", "On Sc the Pd would change the volume by +4.3 Å³, ends 0.58 Å off the site, and has 4 N at 2.09 to 2.49 Å. On N1 it would change the volume by +15.2 Å³, and has 2 Sc at 2.44 Å and 4 Hf at 2.47 Å. On N2 it would change the volume by +15.5 Å³, and has 1 Sc at 2.39 Å and 5 Hf at 2.46 to 2.50 Å.", "No site between the atoms was calculated. Each cell was relaxed again after the Pd had been pushed 0.3 Å off its place, so that no symmetry could hold it. That lowered the cell's energy by 0.39 eV for the lone Pd on Sc, and the results above are for that form. A lower form may still have been missed. Zero-point motion and the entropy of vibrations are left out."]}, "run_times": {"this_property": ["Choice of a supercell: 2 s on 16 vCPUs (AMD EPYC).", "r²SCAN single point, 13 runs: from 27 s (10 atoms, 1,152 k-points) to 18 min (80 atoms, 144 k-points) on 16 vCPUs, summing to 49 min.", "r²SCAN relaxation in a fixed cell, 13 runs (80 atoms, 16 k-points): from 20 s (5 steps) to 3.8 min (9 steps) on 16 vCPUs, summing to 20 min.", "Together these used 18 vCPU-hours.", "Its runs, timed or not, include those on the perfect crystal, but not any shared ones behind its elements' energies and its competing phases."]}}